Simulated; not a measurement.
{"formula": "Sr6Cu(CN2)2N3", "space_group": "P2_1/c", "property": "spin–orbit splittings at the band edges", "method": {"name": "r²SCAN with spin–orbit coupling", "program": "dft", "known_error": "In our tests on 11 semiconductors with no atom heavier than tellurium, r²SCAN's split-off energies were typically 5% under the measured ones (in Carrier and Wei, arXiv:cond-mat/0403409), while its gaps are usually too narrow, and its spin splittings have had only one test against measurement (Sakano et al., arXiv:1205.3005)."}, "notes": ["The bands, and so the gap, were made self-consistent with spin–orbit coupling, with no atom moved.", "The crystal has an inversion, which with time reversal keeps every level twofold, so no band's spins are split.", "Coordinates of k are in the reciprocal axes of the conventional cell.", "The remaining notes are on the crystal's structure and ground state.", "The gap in r²SCAN is typically 20 to 30% too narrow, by our tests."], "structure": {"cell": {"a": 3.847, "b": 9.885, "c": 14.662, "beta": 92.04}, "sites": [["Sr", "4e", 0.0075, 0.0723, 0.6092], ["Sr", "4e", 0.467, 0.2458, 0.4446], ["Sr", "4e", 0.4683, 0.1022, 0.1666], ["Cu", "2a", 0, 0, 0], ["C", "4e", 0.1703, 0.7282, 0.7165], ["N", "2d", 0.5, 0, 0.5], ["N", "4e", 0.0142, 0.6683, 0.1924], ["N", "4e", 0.021, 0.6706, 0.4445], ["N", "4e", 0.3554, 0.6327, 0.7416]], "relaxed_in": "r²SCAN", "starting_structure": "a calculated one from the Open Quantum Materials Database"}, "values": {"r²SCAN_gap_without_the_coupling_eV": 1.5, "r²SCAN_gap_with_the_coupling_eV": 1.5, "valence_top_at": "zone-boundary point k = (0.5, 0, 0)", "conduction_bottom_at": "zone-boundary point k = (0.5, 0, 0)", "valence_spin_splitting_meV": 0, "valence_spin_splitting_coefficient_α_eV_Å": 0, "conduction_spin_splitting_meV": 0, "conduction_spin_splitting_coefficient_α_eV_Å": 0}, "ground_state": {"method": "r²SCAN", "program": "dft", "energy_above_hull_meV_per_atom": 0, "magnetic_order": "none"}, "notes_on_the_results": {"notes": ["Without the coupling, the conduction edge at the zone-boundary point k = (0.5, 0, 0) has three levels within 95 meV. With it, the second pair of levels there lies 71 meV higher than the first, and the third 97 meV higher. The closest fit to one threefold level has a split-off energy of 13 meV. That doesn't count as a value, since unrelated levels can fit so small an energy by chance.", "Without the coupling, the valence edge isn't a threefold level that lies clear of the other bands, so it gets no split-off energy."]}, "run_times": {"this_property": ["r²SCAN+SOC single point with band energies (32 atoms, 20 k-points, with a search for the band edges over many further k-points): 36 s on 16 vCPUs (AMD EPYC)."]}}